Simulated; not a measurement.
{"formula": "GdCoH3", "space_group": "Cmcm", "property": "effective masses", "method": {"name": "r²SCAN without spin–orbit coupling or phonons, as the bare bands' conductivity masses, averaged over each edge's carriers at 300 K", "program": "The DFT code and BoltzTraP2 26.3.1", "known_error": "We have no test on magnets or on bands as narrow as its holes', whose masses depend strongly on the functional, and whose real carriers often hop as small polarons."}, "notes": ["A carrier's mass is the harmonic mean over directions.", "The distance to the next band is the least at one k-point, among the states within 0.1 eV of the edge.", "The masses are averaged over magnetic domains.", "Spin–orbit coupling on its heavy atoms can change the masses markedly.", "The moments are held in their order, which a real crystal may have lost at 300 K. Another order, even of nearly the same energy, can halve or double a heavy mass.", "The remaining notes are on the crystal's structure and ground state.", "r²SCAN can choose the wrong magnetic order, or give one to a crystal that really has none.", "r²SCAN puts the magnetic metals Cr, Fe and Co too low in energy beside many of their compounds, so this crystal's energy above the hull may be too high."], "caution": "Some of these results are doubtful; see the notes after them.", "values": {"electron_mass_mₑ": 0.61, "electron_masses_by_direction_mₑ": {"along a": 0.5, "along b": 0.51, "along c": 1.1}, "electron_density_of_states_mass_mₑ": 1.1, "effective_density_of_conduction_states_at_300_K_per_cm3": 3e+19, "distance_to_the_next_conduction_band_of_its_spin_eV": 0.0, "hole_mass_mₑ": 3.2, "hole_masses_by_direction_mₑ": {"along a": 2.1, "along c": 2.8, "along b": 11}, "hole_density_of_states_mass_mₑ": 5.6, "effective_density_of_valence_states_at_300_K_per_cm3": 3.4e+20, "distance_to_the_next_valence_band_of_its_spin_eV": 0.5}, "structure": {"cell": {"a": 3.75, "b": 11.238, "c": 4.579}, "sites": [["Gd", "4c", 0, 0.1321, 0.25], ["Co", "4c", 0, 0.4194, 0.25], ["H", "4c", 0, 0.9236, 0.25], ["H", "8f", 0, 0.3176, 0.0059]], "relaxed_in": "r²SCAN", "starting_structure": "a calculated one from the Open Quantum Materials Database"}, "ground_state": {"method": "r²SCAN", "program": "dft", "energy_above_hull_meV_per_atom": 31, "magnetic_order": "antiferromagnetic"}, "notes_on_the_results": {"notes": ["The gap of these bands, 0.13 eV, is well under HSE06's, 0.33, but HSE06 can overstate the gaps of such compounds, so either may be the nearer.", "The real crystal may be a metal, without these band edges.", "The magnetic cell is twice as large as the crystal's primitive cell. That folds the bands, so the next band can be the same one, brought from another wavevector.", "The remaining notes are on the crystal's structure and ground state.", "In its magnetic order, a distortion strains the crystal by up to 0.3%, which is averaged out in the structure that is given.", "Calculated moments can open a gap as narrow as this crystal's in one that is really a metal, as r²SCAN's do in TaSe₂, though a real gap may also be wider."]}, "run_times": {"this_property": ["r²SCAN single point with band energies, 6 runs (20 atoms, 200 k-points, spin-polarised): from 14 s (bands at 2 k-points) to 48 s (bands at 320 k-points) on 16 vCPUs, summing to 3.1 min.", "BoltzTraP2, band interpolation and Boltzmann transport (20 atoms, 8 bands, 586 irreducible k-points): 9 s on 4 vCPUs (AMD EPYC).", "Together these used 51 vCPU-minutes."]}}